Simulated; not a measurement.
{"formula": "Rh5Sb", "space_group": "Cmmm", "property": "Mössbauer parameters", "of": {"nucleus": "121Sb"}, "method": {"name": "r²SCAN", "program": "dft", "known_error": "In our tests its isomer shifts missed 16 measured ones by 0.5 mm/s on average, and its quadrupole couplings missed 83 measured ones of various elements, three of them Sb's, by 10% in the median."}, "notes": ["The parameters are for atoms at rest. Velocities are for the γ ray of 37.13 keV. The coupling is eQVzz, for the ground level's tabulated quadrupole moment Q of −543 mb (Stone, IAEA, INDC(NDS)-0833, 2021).", "The isomer shift is against InSb, from the density at the nucleus by a straight line that is fitted to the measured shifts of 16 sites. In our tests that line put InSb itself at +0.47 mm/s, and not at zero. How well it ranks similar crystals hasn't been tested.", "Spin–orbit coupling is left out, which can move the gradients at and beside Sb. In our tests it moved some heavy elements' by next to nothing, and Bi's in Bi₂Se₃ by over half."], "structure": {"cell": {"a": 3.901, "b": 11.52, "c": 3.908}, "sites": [["Rh", "2a", 0, 0, 0], ["Rh", "4i", 0, 0.329, 0], ["Rh", "4j", 0, 0.1671, 0.5], ["Sb", "2c", 0.5, 0, 0.5]], "relaxed_in": "r²SCAN", "starting_structure": "a calculated one from the Alexandria database"}, "values": {"sites": {"Sb": {"isomer_shift_mm_per_s": 3.07, "quadrupole_coupling_mm_per_s": -1.11, "Vzz_1e21_V_per_m2": 2.53, "asymmetry": 0.49, "Vzz_axis": "along c"}}}, "ground_state": {"method": "r²SCAN", "program": "dft", "energy_above_hull_meV_per_atom": 56, "magnetic_order": "none"}, "notes_on_the_results": {"notes": ["By Löwdin's projections, Sb's valence shell holds 1.47 s and 3.21 p electrons, of which the p orbital along the axis of Vzz holds 1.06 electrons, and the two across it 1.08 each on average. These counts move charge from anions to cations, so they compare only between sites with like neighbours, and to about 0.03 electron. In our tests an imbalance of under 0.2 electron followed the gradient poorly. In a few test crystals an s electron was worth about −19 mm/s of shift, and a p electron +1."]}, "run_times": {"this_property": ["r²SCAN single point with electric field gradients (6 atoms, 4,500 k-points): 21 s on 16 vCPUs (AMD EPYC).", "r²SCAN single point with electric field gradients (6 atoms, 2,112 k-points): 30 s on 4 vCPUs (AMD EPYC).", "r²SCAN single point (6 atoms, 972 k-points): 23 s on 4 vCPUs (AMD EPYC).", "Together these used 9.1 vCPU-minutes."]}}